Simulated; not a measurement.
{"formula": "SrFePtO6", "space_group": "P312", "property": "magnetic ground state among collinear orders", "method": {"name": "r²SCAN", "program": "dft", "known_error": "On insulators without a U in our tests, it told rightly whether a magnet has a net moment or is an antiferromagnet in 124 of 135, missed measured ordered moments by 0.4 μB on average, and gave an order to 9 of 22 that really have none. Its competing phases and elements may have used one too. Put on one zero, their energies agreed within 0.13 meV per atom in nine of ten, but about one magnetic run in fifty ended in another state."}, "notes": ["The moments are spins alone, and a site's is that within a sphere whose radius is about 0.4 of its atom's shortest bond.", "The values with spin–orbit coupling rest on a further run, with no atom moved and the spins started along c. All the others leave it out.", "With spin–orbit coupling a gap in r²SCAN is usually too narrow, so it needn't be nearer the real one than the gap without."], "caution": "Some of these results are doubtful; see the notes after them.", "structure": {"cell": {"a": 5.059, "c": 5.377}, "sites": [["Sr", "1a", 0, 0, 0], ["Fe", "1d", "1/3", "2/3", 0.5], ["Pt", "1f", "2/3", "1/3", 0.5], ["O", "6l", 0.0181, 0.3837, 0.6938]], "relaxed_in": "r²SCAN", "starting_structure": "a calculated one from the Alexandria database"}, "values": {"magnetic_order": "antiferromagnetic", "kind_of_order_is_decided_in_this_method": false, "net_moment_μB_per_formula_unit": 0.0, "site_moments_μB": {"Fe": [2.14, -2.14], "Pt": [0.27, -0.27], "O": [0.21, -0.21, 0.13, -0.13, 0.0]}, "with_spin_orbit": {"sizes_of_spin_moments_μB": {"Fe": 2.14, "Pt": 0.18, "O": {"from": 0.04, "to": 0.16}}}, "without_it_on_the_same_k_points": {"sizes_of_spin_moments_μB": {"Fe": 2.14, "Pt": 0.27, "O": {"from": 0.01, "to": 0.21}}}, "list_of_orders": [{"order": "the ground state's order (spins opposed in 2/3 of the Fe–Fe pairs at 5.06 Å and all at 5.38 Å)", "energy_meV_per_magnetic_atom": -14.2}, {"order": "spins opposed in 2/3 of the Fe–Fe pairs at 5.06 Å and half at 5.38 Å", "energy_meV_per_magnetic_atom": -11.3}, {"order": "spins opposed in 2/3 of the Fe–Fe pairs at 5.06 Å and none at 5.38 Å", "energy_meV_per_magnetic_atom": -8.8}, {"order": "spins opposed in none of the Fe–Fe pairs at 5.06 Å and all at 5.38 Å", "energy_meV_per_magnetic_atom": -0.4}, {"order": "parallel spins", "energy_meV_per_magnetic_atom": 0}]}, "ground_state": {"method": "r²SCAN", "program": "dft", "energy_above_hull_meV_per_atom": 51}, "notes_on_the_results": {"notes": ["By their coarse meshes of k-points, the list's energies can be several meV off.", "The magnetic order is undecided, since the states that were compared may fill their orbitals differently. The values are for the one that ends lowest. Spins are opposed in 2/3 of the Fe–Fe pairs at 5.06 Å and in all at 5.38 Å. The spins form alternating (101) layers, 3.4 Å apart.", "This is the lowest state found from 19 collinear starts. The list's distances and energies, per Fe, are from rougher runs with fewer k-points, on the structure relaxed from parallel spins. With the two compared states relaxed and with the full k-points, this state lies 22 meV per Fe below parallel spins. The list leaves out further states, from +76 up.", "The starting structure's symmetry leaves electrons in a partly filled degenerate level, which this order's lower symmetry splits. Parallel spins weren't found with it split alike, so the difference between the two isn't a coupling of spins alone.", "In its magnetic order, a distortion strains the crystal by up to 0.9% and shifts atoms by up to 0.01 Å, which is averaged out in the structure that is given.", "Without a U, the gap in r²SCAN of a compound with moments on an open d shell can be several times too narrow."]}}